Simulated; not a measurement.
{"formula": "Sr5CaSb4", "space_group": "C2/m", "property": "infrared spectrum", "method": {"name": "r²SCAN+rVV10, from the harmonic vibrations at Γ and the Born charges, with the response to a field in r²SCAN", "program": "dft", "known_error": "In our tests of r²SCAN on 200 measured infrared and Raman lines of 41 crystals, half of the frequencies were within 1.6% and nine in ten within 7%, soft ones worst, but no intensity was compared with a measurement."}, "notes": ["By symmetry, the optical modes are 8Ag + 4Bg, seen in Raman spectra alone; and 5Au + 10Bu, seen in infrared spectra alone.", "Only a few kinds of bond are examined in naming a mode's motion, so it may also stretch others.", "The lines are at their harmonic, transverse frequencies, and a negative one is imaginary. Stability away from Γ wasn't calculated. Intensities are areas, averaged over directions and for a mole of the formula as it's written. A relative one has the largest as 100, and is null where symmetry forbids the line. Brackets give the direction of the field that is absorbed. Only the main shares of the kinetic energy are given.", "The values leave out spin–orbit coupling."], "caution": "Some of these results are doubtful; see the notes after them.", "structure": {"cell": {"a": 17.599, "b": 5.272, "c": 8.155, "beta": 91.76}, "sites": [["Sr", "2a", 0, 0, 0], ["Sr", "4i", 0.3386, 0, -0.0079], ["Sr", "4i", 0.3429, 0, 0.5171], ["Ca", "2c", 0, 0, 0.5], ["Sb", "4i", 0.1892, 0, 0.2478], ["Sb", "4i", 0.4807, 0, 0.2565]], "relaxed_in": "r²SCAN+rVV10", "starting_structure": "a calculated one from the Alexandria database"}, "values": {"infrared_active_lines": 15, "strongest_line_cm-1": null}, "ground_state": {"method": "r²SCAN+rVV10", "program": "dft", "energy_above_hull_meV_per_atom": 94, "magnetic_order": "none"}, "notes_on_the_results": {"notes": ["In r²SCAN+rVV10 the gap is only 0.20 eV, under the 0.3 eV that we ask of an infrared spectrum. So the spectrum's numbers are only as calculated, and the instability is unsure too. None but the number of lines counts as a value.", "The Born charges, as means over directions and each element's atoms, are 2.07 for Sr, 2.44 for Ca and −3.20 for Sb. A line's dipole needn't follow from the mean Born charges, since their principal values run from 1.31 to 3.19 for Sr and from 1.23 to 3.29 for Ca.", "An imaginary frequency means that in r²SCAN+rVV10 the crystal would distort along that vibration. Moving the atoms along the vibration at 40i cm⁻¹ would lower the space group to Cm.", "The remaining notes are on the crystal's structure and ground state.", "In r²SCAN+rVV10, a gap as narrow as this crystal's is often half the real one, or less."]}, "run_times": {"this_property": ["r²SCAN+rVV10 finite-difference Γ-point phonons with their ground state (10 atoms, 135 k-points): 17 min on 16 vCPUs (Intel Xeon).", "r²SCAN DFPT permittivity and Born charges with their ground state (10 atoms, 135 k-points, further k-points of its own for the field's response): 5.4 min on 16 vCPUs (Intel Xeon).", "Together these used 6.0 vCPU-hours."]}}